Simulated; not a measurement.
{"material": "amorphous Ge₁₃Si₅Te₇₂.₂Se₉.₈", "family": "chalcogenide glasses", "design": {"Ge": 13, "As": 0, "Sb": 0, "Si": 5, "Ga": 0, "chalcogens": {"Te": 88, "Se": 12}}, "nominal_atomic_percent": {"Ge": 13, "Si": 5, "Te": 72.16, "Se": 9.84}, "method": "A learned potential (a NEP fitted to r²SCAN-D3) cooled 16 melts of about 400 atoms from 1400 K at 0.5 K/ps in LAMMPS. The melts were cooled under 0.1 GPa, which was then released. The densities and neighbours are the potential's, at 300 K, over the 16 that stayed amorphous. The mean coordination counts an atom's neighbours, which lie within 1.18 times the sum of the covalent radii. The neighbours are counted in the same way. The rest are means over small cells, which the potential quenched faster. r²SCAN-D3 in the DFT code relaxed the atoms without spin, in a cell whose volume the potential had set, and HSE06 was run on the result. A gap lies between a cell's highest filled and lowest empty levels at Γ. The gap without tail states leaves about four orbitals per hundred atoms out of each band. The formation energy is from the elements' crystals, with no correction. The quench is many orders of magnitude faster than any real melt's, and the glass has no hydrogen or pores, so a deposited film may be denser or lighter. This composition may crystallise or unmix when it is really melted. In tests r²SCAN-D3 lowered the potential's resting cells by 20 to 75 meV/atom, so the potential's structures are approximate.", "check_against_measurements": {"summary": "This method's density was compared with 44 bulk chalcogenide glasses. It was 5% low on average and 12% low at worst, and a change between any two was off by 4.4% (root mean square). Between like glasses of one series it did no better than keeping the volume of an atom constant. The error follows the composition, for a reason that is unchecked. Ge–As–Se glasses with at most 25% Ge and at least 60% Se were 6 to 10% too light and GeS₂ 12%, while selenides with 33 to 40% Ge were within 2%, glasses with Ga within about 3%, and tellurides 0 to 5% too light. The number density is the same quantity over the known mean mass, so it has the same errors. No deposited film was compared, and nor was any gap, formation energy or coordination number.", "properties": {"density": {"bar": "met", "least_change_taken_as_resolved": "13%"}, "number density": {"bar": "met", "least_change_taken_as_resolved": "13%"}}}, "density_g_per_cm3": {"mean": 5.152, "standard_error": 0.008}, "atoms_per_nm3": {"mean": 28.032, "standard_error": 0.043}, "mean_coordination": {"mean": 2.525, "standard_error": 0.01}, "formation_energy_ev_per_atom": {"mean": 0.03, "standard_error": 0.003}, "r2scan_gap_ev": {"mean": 0.554, "standard_error": 0.061}, "r2scan_gap_without_tail_states_ev": {"mean": 1.034, "standard_error": 0.032}, "hse06_gap_ev": {"mean": 0.83, "standard_error": 0.09}, "hse06_gap_without_tail_states_ev": {"mean": 1.394, "standard_error": 0.037}, "each_glass_density_g_per_cm3": [5.168, 5.127, 5.174, 5.157, 5.173, 5.174, 5.108, 5.161, 5.08, 5.169, 5.214, 5.153, 5.139, 5.152, 5.17, 5.122], "neighbours": {"Ge": {"Ge": {"number": 0.108, "distance_angstrom": 2.523}, "Si": {"number": 0.014, "distance_angstrom": 2.444}, "Se": {"number": 0.678, "distance_angstrom": 2.416}, "Te": {"number": 3.156, "distance_angstrom": 2.644}}, "Si": {"Ge": {"number": 0.037, "distance_angstrom": 2.444}, "Si": {"number": 0.037, "distance_angstrom": 2.368}, "Se": {"number": 1.988, "distance_angstrom": 2.292}, "Te": {"number": 1.938, "distance_angstrom": 2.535}}, "Se": {"Ge": {"number": 0.897, "distance_angstrom": 2.416}, "Si": {"number": 1.011, "distance_angstrom": 2.292}, "Te": {"number": 0.099, "distance_angstrom": 2.611}}, "Te": {"Ge": {"number": 0.569, "distance_angstrom": 2.644}, "Si": {"number": 0.134, "distance_angstrom": 2.535}, "Se": {"number": 0.013, "distance_angstrom": 2.611}, "Te": {"number": 1.519, "distance_angstrom": 2.873}}}, "small_cells": {"asked": 6, "relaxed": 6, "with_hse06": 6, "whose_relaxation_ended_early": 0, "with_crystalline_order": 0}, "run_times": ["a learned potential's quench at 0.5 K/ps in LAMMPS, 4 melts to a run, 4 runs (399 to 401 atoms): 4,698 to 5,566 s each on 4 vCPUs (AMD EPYC, Intel Xeon).", "a learned potential's quench of 6 small cells in LAMMPS (79 atoms): 200 s on 4 vCPUs (AMD EPYC).", "r²SCAN-D3 relaxation, 6 runs (79 to 82 atoms): 221 to 1,211 s each on 16 vCPUs (AMD EPYC, Intel Xeon).", "r²SCAN-D3 single point, 6 runs (79 to 82 atoms): 11 to 39 s each on 16 vCPUs (AMD EPYC, Intel Xeon).", "HSE06 single point, 6 runs (79 to 82 atoms): 28 to 129 s each on 16 vCPUs (AMD EPYC, Intel Xeon)."]}